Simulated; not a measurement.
{"material": "amorphous Al₉₂Si₈ oxide", "nominal_atomic_percent": {"Al": 36.22, "O": 60.63, "Si": 3.15}, "how_its_cells_were_made": "The learned potential PET-MAD-S 1.6 cooled 6 melts of about 100 atoms (starting temperature 3100 to 3600 K) at 69 to 78 K/ps, with its pressure corrected to DFT's, to 45% of their starting temperature, and then to 300 K in a few ps. VASP, in r²SCAN+rVV10 without spin, then relaxed each glass's atoms and volume at 0 K. Springs kept the hot anions from pairing. So fast a quench leaves more disorder than a real glass has, and the composition may really crystallise or unmix.", "cell": "Number 2 of 6. One cell's values scatter about the glass's.", "atoms_in_the_cell": {"Al": 36, "O": 60, "Si": 3}, "structure": {"method": "A learned potential's quench, last relaxed in r²SCAN+rVV10 by our DFT code.", "cubic_cell_side_angstrom": 10.087, "positions_angstrom": {"Al": [[1.26, 10.06, 1.03], [6.06, 3.92, 6.07], [6.87, 0.88, 5.93], [9.35, 9.95, 4.67], [6.92, 6.81, 4.53], [3.12, 1.91, 2.0], [5.59, 8.32, 6.35], [8.47, 3.42, 7.88], [2.99, 3.61, 7.69], [2.44, 1.05, 4.49], [8.02, 2.39, 0.54], [7.81, 6.19, 7.47], [0.11, 2.26, 2.68], [0.56, 2.1, 6.02], [6.22, 9.55, 3.33], [2.78, 8.64, 2.77], [3.67, 3.53, 4.83], [9.0, 6.62, 2.29], [1.17, 7.2, 5.03], [3.65, 5.35, 0.1], [5.35, 7.6, 1.12], [1.77, 9.26, 6.64], [5.92, 0.06, 0.56], [9.06, 7.76, 9.47], [6.83, 4.46, 3.19], [9.33, 4.63, 5.11], [1.59, 6.61, 0.75], [1.29, 4.66, 3.21], [5.16, 2.97, 10.06], [8.49, 9.61, 1.75], [2.05, 1.04, 8.82], [3.87, 6.27, 3.25], [5.05, 1.25, 7.73], [7.06, 5.33, 0.21], [5.58, 2.11, 3.11], [9.35, 0.38, 8.23]], "O": [[7.62, 0.66, 0.71], [0.81, 0.7, 7.16], [4.29, 4.08, 6.42], [9.48, 6.05, 6.92], [4.36, 8.0, 2.47], [3.12, 5.95, 1.67], [4.08, 4.01, 9.15], [7.17, 4.55, 7.38], [0.52, 0.15, 9.52], [5.68, 5.95, 3.45], [7.13, 2.85, 2.36], [5.83, 9.93, 6.97], [6.24, 2.28, 6.8], [1.84, 4.98, 7.53], [4.88, 8.75, 9.85], [0.5, 6.9, 9.2], [8.1, 9.73, 3.45], [9.97, 0.56, 2.0], [5.42, 5.98, 0.42], [2.57, 7.41, 4.0], [0.45, 1.27, 4.41], [7.56, 4.89, 4.84], [1.75, 8.36, 1.34], [2.95, 9.88, 5.55], [8.6, 8.91, 8.32], [6.84, 7.05, 6.34], [5.89, 8.36, 4.6], [7.76, 5.43, 1.81], [4.53, 2.96, 1.59], [9.11, 8.03, 1.13], [5.44, 1.33, 9.46], [2.17, 2.68, 5.61], [8.47, 7.13, 3.83], [2.39, 0.26, 2.83], [3.05, 6.91, 9.47], [4.44, 7.62, 7.41], [9.75, 3.71, 3.62], [8.5, 1.88, 8.7], [9.42, 3.3, 6.35], [0.46, 8.79, 5.14], [2.72, 9.38, 8.31], [7.75, 6.55, 9.21], [0.53, 5.97, 2.11], [8.55, 0.53, 6.1], [9.39, 4.39, 9.02], [6.83, 3.61, 9.96], [3.77, 2.03, 3.79], [6.17, 0.94, 4.38], [3.42, 1.81, 7.81], [1.37, 2.74, 8.78], [1.68, 4.8, 0.15], [6.67, 8.67, 1.61], [1.58, 7.44, 6.81], [0.66, 5.59, 4.74], [9.72, 2.93, 0.92], [5.27, 0.56, 2.14], [5.58, 3.55, 4.32], [1.73, 2.96, 2.45], [3.01, 4.83, 3.9], [2.61, 1.07, 0.49]], "Si": [[0.55, 3.71, 9.81], [0.86, 6.22, 7.69], [3.75, 8.18, 8.73]]}}, "density": {"method": "The volume that VASP's r²SCAN+rVV10 gave after the learned potential's quench.", "known_error": "It was 4% from the measured density (root mean square) in 45 oxide glasses and dense films.", "g_per_cm3": 3.26}, "thermal_conductivity": {"method": "Calculated by the harmonic theory of Allen and Feldman, in r²SCAN+rVV10 without spin, by our plane-wave PAW DFT code. That relaxed the cell's atoms again at its volume, to 0.003 eV/Å, and found its force constants by perturbation theory, at 500 eV and Γ. They were interpolated to 4×4×4 wavevectors, with the long-ranged forces of the Born charges. A mode's diffusivity sums its couplings to the others by the heat flux, and we gave that sum's delta function a Gaussian's standard deviation of 1.5 meV, which is four spacings of the lower half of the modes. The modes have Bose–Einstein statistics, and the structure is frozen at every temperature. Anharmonicity, the long free paths of sound waves, any electrons' heat and a film's interfaces are left out.", "known_error": "It usually reads low, and it failed its check on films. For about 55 bulk oxide glasses at room temperature, it gave a median 0.8 of the measured value, and 0.65 to 1.1 for eight in ten. About a quarter of those were measured as diffusivities, which we multiplied by our own heat capacities. For 19 oxide and nitride films the median was 0.8 too, but that range was 0.5 to 1.6, and it predicted the changes between one laboratory's films no better than assuming none. In–Zn and In–Ga–Zn oxides read 0.45 to 0.75, and no oxide of Hf or Zr could be checked. Other temperatures are nearly unchecked, and the cold values can be much lower still, as Si₃N₄'s was at 100 K.", "at_300_k_w_per_m_k": 1.59, "along_x_y_and_z_at_300_k_w_per_m_k": [1.49, 1.75, 1.54], "by_temperature_w_per_m_k": {"100 K": 0.576, "150 K": 0.941, "200 K": 1.23, "250 K": 1.44, "300 K": 1.59, "400 K": 1.79, "500 K": 1.91, "600 K": 1.98}}, "dielectric_response": {"method": "Perturbation theory in r²SCAN+rVV10 by our DFT code, on a shifted 2×2×2 mesh, with the ions' part from the harmonic modes at Γ. One soft mode can dominate that part in a cell.", "known_error": "These weren't themselves checked against measurements. In 356 oxide cells both constants were a median 2% above those of a method in VASP, whose static constant erred by about 25% against measured oxides. That one was 1.6 to 1.8 times too high for five of nine films with much La or Zr, and only 0.4 to 0.6 of the four highest measured constants, those of Nb₂O₅, SrTa₂O₆, LaLuO₃ and a bismuth borate.", "electronic_dielectric_constant": 2.86, "static_dielectric_constant": 10.3, "mean_born_charges_e": {"Al": 2.81, "O": -1.85, "Si": 3.32}}, "run_times": ["r²SCAN+rVV10 relaxation, perturbation theory with a field and Allen–Feldman sums in our DFT code (99 atoms): 331 s on 16 vCPUs (AMD EPYC)."]}